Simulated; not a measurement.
{"formula": "C26H34Br2N2", "space_group": "P-1", "property": "relaxed structure and formation energy", "method": {"name": "r²SCAN+rVV10", "program": "dft", "known_error": "On molecular and organic crystals with hydrogen in our tests, none with a Hubbard U, it put 14 formation energies 0.1 eV per atom below their measured enthalpies, and made volumes 5% too small, on average. Its competing phases and elements may have used any of our builds. Put on one zero, their energies agreed within 0.13 meV per atom in nine of ten, but about one magnetic run in fifty ended in another state."}, "notes": ["DFT took every step of the relaxation. No distortion of lower symmetry was looked for, except any that an order of spins or orbitals brings, so the crystal may be unstable against one.", "The hull is built from a list of measured and predicted phases of these elements, in the same method. Most of those were relaxed by a learned potential and then loosely by DFT, which in a few left the potential's cell as it was.", "The formation energy leaves out zero-point energy, which matters with so much hydrogen, and in our tests those of compounds rich in N–H bonds lay 0.06 to 0.19 eV per atom below their measured enthalpies.", "The cohesive energy is relative to free atoms, and not to free molecules.", "An organic compound can lie far above the hull and still keep, since its bonds change only over high barriers.", "The groups are judged by their atoms' distances, and leave out bonds to metals.", "A label such as C1 counts that element's sites, in the structure's order.", "The formation energy is relative to graphite, H₂ molecules, N₂ molecules and solid Br₂.", "Our list of phases has no other structure of this formula, so none was compared.", "In a crystal of molecules, the gap in r²SCAN+rVV10 was typically 35 to 45% narrower than by G₀W₀ in our tests."], "values": {"formation_energy_eV_per_atom": -0.083, "energy_above_hull_meV_per_atom": 160, "cohesive_energy_eV_per_atom": 4.65, "band_gap_eV": 3.68, "gap_is_direct": true, "least_direct_gap_eV": 3.68, "density_g_per_cm3": 1.55, "volume_Å3_per_atom": 8.97, "magnetic_order": "none", "covalent_groups_of_non_metals_per_formula_unit": {"C26H34Br2N2": 1}, "dimensions_of_bonding": 0, "is_polar": false, "nearest_neighbours_Å": {"H–N": 1.02, "C–H": 1.08, "C–C": 1.38, "C–Br": 1.9}, "neighbours": {"C1 and C7": "1 H at 1.10 Å, 1 N at 1.46 to 1.47 Å and 2 C at 1.51 to 1.54 Å", "C2, C8, C11 and C13": "1 H at 1.08 to 1.09 Å and 2 C at 1.38 to 1.40 Å (C–C–C 119 to 121°)", "C3, C4, C5, C9 and C10": "2 H at 1.09 to 1.10 Å (106 to 107° apart) and 2 C at 1.52 to 1.53 Å (C–C–C 111 to 112°)", "C6": "3 C (1 at 1.39, 1 at 1.40 and 1 at 1.51 Å)", "C12": "2 C at 1.38 and 1.39 Å (122° apart) and 1 Br at 1.90 Å", "H1, H2, H3, H4, H5, H6, H7, H9, H10, H11, H12, H13, H14, H15, H16 and H17": "1 C at 1.08 to 1.10 Å", "H8": "1 N at 1.02 Å", "N": "1 H at 1.02 Å and 2 C at 1.46 and 1.47 Å (C–N–C 116°)", "Br": "1 C at 1.90 Å"}, "lowest_mixture_of_other_formulas": [{"formula": "CH4", "space_group": "I-43m", "share_of_atoms": 0.508, "formation_energy_eV_per_atom": -0.258, "structure_is_from": "the Materials Project"}, {"formula": "C", "share_of_atoms": 0.305}, {"formula": "NH4Br", "space_group": "P-43m", "share_of_atoms": 0.188, "formation_energy_eV_per_atom": -0.6, "structure_is_from": "the Materials Project"}], "energy_above_that_mixture_meV_per_atom": 160}, "structure": {"cell": {"a": 5.827, "b": 9.838, "c": 10.09, "alpha": 92.92, "beta": 92.54, "gamma": 95.75}, "sites": [["C", "2i", 0.0051, 0.4553, 0.4353], ["C", "2i", 0.0292, 0.547, 0.2069], ["C", "2i", 0.0569, 0.9305, 0.8229], ["C", "2i", 0.0829, 0.957, 0.2249], ["C", "2i", 0.0911, 0.8267, 0.7098], ["C", "2i", 0.1339, 0.533, 0.3315], ["C", "2i", 0.1403, 0.2353, 0.356], ["C", "2i", 0.1489, 0.6136, 0.1086], ["C", "2i", 0.2785, 0.1223, 0.4048], ["C", "2i", 0.3126, 0.0166, 0.2932], ["C", "2i", 0.3614, 0.5903, 0.3576], ["C", "2i", 0.3766, 0.6652, 0.1364], ["C", "2i", 0.4839, 0.6567, 0.2607], ["H", "2i", 0.0179, 0.1034, 0.7049], ["H", "2i", 0.0343, 0.1223, 0.0984], ["H", "2i", 0.0652, 0.6251, 0.0126], ["H", "2i", 0.1124, 0.8865, 0.1417], ["H", "2i", 0.1489, 0.4951, 0.8145], ["H", "2i", 0.1743, 0.5705, 0.604], ["H", "2i", 0.1908, 0.7467, 0.7467], ["H", "2i", 0.0336, 0.2865, 0.5392], ["H", "2i", 0.1928, 0.8773, 0.6337], ["H", "2i", 0.1853, 0.0716, 0.4842], ["H", "2i", 0.2235, 0.9744, 0.8683], ["H", "2i", 0.2396, 0.2894, 0.281], ["H", "2i", 0.3397, 0.2996, 0.7175], ["H", "2i", 0.4075, 0.9352, 0.3315], ["H", "2i", 0.4207, 0.0658, 0.2193], ["H", "2i", 0.4446, 0.1681, 0.4497], ["H", "2i", 0.4491, 0.5842, 0.4538], ["N", "2i", 0.1213, 0.3349, 0.4671], ["Br", "2i", 0.454, 0.2498, 0.9994]], "relaxed_in": "r²SCAN+rVV10", "before_relaxation": {"source": "a measured one from the Crystallography Open Database", "space_group": "P-1", "cell": {"a": 5.986, "b": 10.035, "c": 10.171, "alpha": 93.86, "beta": 91.46, "gamma": 96.58}, "sites": [["C", "2i", 0.007, 0.4555, 0.4355], ["C", "2i", 0.0315, 0.5477, 0.2104], ["C", "2i", 0.0546, 0.9309, 0.8185], ["C", "2i", 0.0778, 0.9611, 0.2304], ["C", "2i", 0.0862, 0.8248, 0.7068], ["C", "2i", 0.134, 0.5321, 0.3315], ["C", "2i", 0.1399, 0.2389, 0.3556], ["C", "2i", 0.1474, 0.6145, 0.1135], ["C", "2i", 0.2725, 0.1297, 0.4043], ["C", "2i", 0.3044, 0.0221, 0.2945], ["C", "2i", 0.358, 0.5873, 0.3546], ["C", "2i", 0.37, 0.6655, 0.1384], ["C", "2i", 0.4759, 0.6542, 0.2577], ["H", "2i", 0.011, 0.0896, 0.7046], ["H", "2i", 0.0261, 0.113, 0.1093], ["H", "2i", 0.0751, 0.625, 0.0313], ["H", "2i", 0.1042, 0.8972, 0.1554], ["H", "2i", 0.1213, 0.4881, 0.8063], ["H", "2i", 0.1488, 0.5767, 0.5994], ["H", "2i", 0.1677, 0.7538, 0.742], ["H", "2i", 0.1761, 0.3292, 0.5457], ["H", "2i", 0.1788, 0.8674, 0.6383], ["H", "2i", 0.1921, 0.0867, 0.4771], ["H", "2i", 0.2037, 0.9725, 0.854], ["H", "2i", 0.228, 0.2847, 0.2858], ["H", "2i", 0.372, 0.3083, 0.726], ["H", "2i", 0.3814, 0.9502, 0.3316], ["H", "2i", 0.4009, 0.0628, 0.2267], ["H", "2i", 0.4219, 0.1713, 0.4395], ["H", "2i", 0.4304, 0.5791, 0.4374], ["N", "2i", 0.1217, 0.3387, 0.4661], ["Br", "2i", 0.4662, 0.2494, 0.9969]]}}, "measured": ["The calculation began from the structure of COD 7116337 (Chem.Commun., 2015, doi:10.1039/C4cc08330J)."], "notes_on_the_results": {"notes": ["Its volume ends 5% smaller than in the measured structure from which it began. The calculation leaves out thermal and zero-point expansion.", "The strongest bonds, judged by their lengths, form separate C₂₆H₃₄N₂Br₂ groups, and the shortest contact between those is H–H at 2.07 Å. Between atoms other than H it is C–C at 3.35 Å.", "Started from a learned potential's guess instead, DFT ends with 12 of the 64 atoms over 0.15 Å from the places that are given, by up to 1.35 Å for H, in a cell that is strained by up to 4%. That is 235 meV higher for all 64 atoms together, though on another k-mesh.", "No moments survive from a start with parallel spins.", "The band gap is direct, at the zone-boundary point k = (0.5, 0, 0). The valence bands are as high at a point near k = (−0.25, 0.14, 0.42), to within 0.01 eV. Here k is in the reciprocal axes of the conventional cell."]}, "run_times": {"relaxation_and_ground_state": ["The learned potential PET-MAD, first guess at the structure, which DFT may not use (64 atoms): 41 s on 4 vCPUs (Intel Xeon).", "r²SCAN+rVV10 single point, 2 runs (64 atoms, spin-polarised): 15 s (16 k-points) and 16 s (18 k-points) on 16 vCPUs (AMD EPYC).", "r²SCAN+rVV10 relaxation, 7 runs (64 atoms): from 6 s (16 k-points, 2 steps) to 35 s (18 k-points, 13 steps) on 16 vCPUs (AMD EPYC), summing to 2.3 min.", "r²SCAN+rVV10 single point with band energies, 2 runs (64 atoms, 16 k-points): 14 s (bands at 46 k-points) and 18 s (bands at 76 k-points) on 16 vCPUs (AMD EPYC).", "Together these used 57 vCPU-minutes."]}}